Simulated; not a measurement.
{"formula": "Hf3ZrC2Sb2", "space_group": "P3m1", "property": "optical response and colour of a metal", "method": {"name": "r²SCAN", "program": "dft", "known_error": "In our tests on 21 metals, its reflectance near 633 nm missed the measured one by 4 percentage points in the median, but by 19 to 28 in copper, TiN and AuAl₂, and in an earlier test by 38 in VN."}, "notes": ["The spectrum is that of independent particles, without local fields or spin–orbit coupling. The free electrons' damping isn't calculated, but taken as 0.1 eV. The transitions between bands are smeared by 0.1 eV, and their lifetimes, which would smooth peaks and dips, are left out.", "A reflectance is a flat surface's at normal incidence, and the colour is that of its mirror reflection in daylight. They and ε are means over polarisations. The film is free-standing and has that mean ε, and the sunlight is AM1.5G. The sphere is far smaller than the wavelength, and a value for a range is a mean over photon energy.", "The lowest plasmon is taken as the first energy at which ε₁ rises through zero with an ε₂ under 2, or under 5 if that zero is sharp. The strongest peak of energy loss can lie far higher. Over 8 eV ε₁ often grazes zero, so the plasmon can be many eV wide, and another zero could have counted. Its energy hasn't been tested against measurement."], "structure": {"cell": {"a": 3.429, "c": 13.759}, "sites": [["Hf", "1a", 0, 0, 0], ["Hf", "1a", 0, 0, 0.3238], ["Hf", "1b", "1/3", "2/3", 0.4971], ["Zr", "1b", "1/3", "2/3", 0.8244], ["C", "1c", "2/3", "1/3", 0.4103], ["C", "1c", "2/3", "1/3", 0.9158], ["Sb", "1a", 0, 0, 0.6593], ["Sb", "1b", "1/3", "2/3", 0.1621]], "relaxed_in": "r²SCAN", "starting_structure": "a calculated one from the Open Quantum Materials Database"}, "values": {"unscreened_plasma_energy_of_free_electrons_eV": 4.98, "least_unscreened_plasma_energy_over_polarisations_eV": 3.79, "polarisation_of_plasmon_and_onset": "across c", "lowest_plasmon_eV": 18.76, "interband_onset_eV": null, "reflectance_percent": {"450 nm": 44, "550 nm": 53, "633 nm": 59, "650 nm": 58}, "permittivity_at_633_nm": {"ε1": -4.8, "ε2": 20}, "interband_ε2": {"0.5 eV": 34, "0.75 eV": 34, "1 eV": 27, "1.25 eV": 23, "1.5 eV": 23, "2 eV": 19, "3 eV": 13, "5 eV": 11}, "plasmonic_quality_−ε1/ε2_at_633_nm": 0.24, "colour_CIELAB": {"L*": 78, "a*": 4, "b*": 10, "C*": 10}, "sunlight_absorbed_by_an_opaque_piece_percent": 43, "daylight_through_a_10_nm_film_percent": 32, "width_of_hyperbolic_range_eV": 0.0, "absorption_of_a_small_sphere_in_water_um2_per_um3": {"400 to 700 nm": 17, "700 to 1350 nm": 5.6}, "mean_interband_ε2_from_800_to_2500_nm": 28}, "ground_state": {"method": "r²SCAN", "program": "dft", "energy_above_hull_meV_per_atom": 56, "magnetic_order": "none"}, "notes_on_the_results": {"notes": ["The free electrons' plasma energy is 4.98 eV (5.5 across c and 3.8 along c). The plasmon is given for light polarised across c, where the crystal conducts best. That polarisation's ε₁ first rises through zero at 2.74 eV, but with an ε₂ of 11 that is too damped to count as a plasmon. The lowest zero that is sharp, or has little loss, is the plasmon at 18.76 eV.", "Up to 8 eV, the mean ε₂ of the transitions between bands has a local peak of 14 at 2.9 eV. For light polarised across c, the ε₂ of the transitions between bands is already over 1 at 0.3 eV, the lowest energy that is looked at, so no onset is given. A clear window, in which it stays under 1 just above the plasmon, is looked for only where the plasmon lies under 5 eV.", "At 633 nm, by axis, ε is −8.9 + 22i across c and 3.4 + 18i along c. Depending on the polarisation, it reflects 64% across c and 49% along c, a contrast of 15 points.", "The absorption of a small sphere of it in water has no strong, clear peak between 0.5 and 5 eV, but rises to 42 μm² per μm³ by 5 eV. The sphere's plasmon needs ε₁ near −3.5 and a small ε₂.", "From 1.11 eV to 2.74 eV, ε₁ is negative for one polarisation and positive for another, and that is the widest of several such stretches. But to count as hyperbolic it has to be larger in size than ε₂ in both, and no such range is 0.05 eV wide. Within that stretch it comes nearest at 2.30 eV, where ε is −6.1 + 11i across c and 5.7 + 10i along c."]}, "run_times": {"this_property": ["r²SCAN single point with independent-particle optics (8 atoms, 676 k-points, 128 bands, k·p interpolation between the k-points): 1.9 min on 4 vCPUs (AMD EPYC)."]}}